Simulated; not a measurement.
{"formula": "TlHfH2Cl8", "space_group": "C2/m", "property": "optical response and colour of a metal", "method": {"name": "r²SCAN+rVV10", "program": "dft", "known_error": "In our tests on 21 metals, its reflectance near 633 nm missed the measured one by 4 percentage points in the median, but by 19 to 28 in copper, TiN and AuAl₂, and in an earlier test by 38 in VN."}, "notes": ["The spectrum is that of independent particles, without local fields or spin–orbit coupling. The free electrons' damping isn't calculated, but taken as 0.1 eV. The transitions between bands are smeared by 0.1 eV, and their lifetimes, which would smooth peaks and dips, are left out.", "A reflectance is a flat surface's at normal incidence, and the colour is that of its mirror reflection in daylight. They and ε are means over polarisations. The film is free-standing and has that mean ε, and the sunlight is AM1.5G. The sphere is far smaller than the wavelength, and a value for a range is a mean over photon energy.", "The lowest plasmon is taken as the first energy at which ε₁ rises through zero with an ε₂ under 2, or under 5 if that zero is sharp. The strongest peak of energy loss can lie far higher."], "caution": "Some of these results are doubtful; see the notes after them.", "structure": {"cell": {"a": 10.38, "b": 7.389, "c": 7.75, "beta": 93.5}, "sites": [["Tl", "2a", 0, 0, 0], ["Hf", "2c", 0, 0, 0.5], ["H", "4i", 0.2673, 0, 0.7962], ["Cl", "4i", 0.234, 0, 0.5275], ["Cl", "4i", 0.2837, 0, 0.9676], ["Cl", "8j", 0.0023, 0.2379, 0.2771]], "relaxed_in": "r²SCAN+rVV10", "starting_structure": "a calculated one from the Alexandria database"}, "values": {"unscreened_plasma_energy_of_free_electrons_eV": 1.78, "least_unscreened_plasma_energy_over_polarisations_eV": 0.1, "polarisation_of_plasmon_and_onset": "in the direction in which the crystal conducts best", "lowest_plasmon_eV": 1.5, "interband_onset_eV": 3.57, "width_of_clear_window_above_plasmon_eV": 2.07, "reflectance_percent": {"450 nm": 11, "550 nm": 10, "633 nm": 9, "650 nm": 9}, "permittivity_at_633_nm": {"ε1": 3.3, "ε2": 0.44}, "interband_ε2": {"0.5 eV": 0.0, "0.75 eV": 0.0, "1 eV": 0.01, "1.25 eV": 0.07, "1.5 eV": 0.2, "2 eV": 0.42, "3 eV": 0.97, "5 eV": 1.7}, "colour_CIELAB": {"L*": 38, "a*": -2, "b*": -2, "C*": 3}, "sunlight_absorbed_by_an_opaque_piece_percent": 82, "daylight_through_a_10_nm_film_percent": 92, "width_of_hyperbolic_range_eV": 1.12, "absorption_of_a_small_sphere_in_water_um2_per_um3": {"400 to 700 nm": 4.5, "700 to 1350 nm": 10}, "mean_interband_ε2_from_800_to_2500_nm": 0.05}, "ground_state": {"method": "r²SCAN+rVV10", "program": "dft", "energy_above_hull_meV_per_atom": 64, "magnetic_order": "none"}, "notes_on_the_results": {"notes": ["The free electrons' plasma energy is 1.78 eV (3.1 along c, 0.2 along b and 0.1 perpendicular to the bc plane). The plasmon is given for light polarised in the direction in which the crystal conducts best. With the transitions between bands, the lowest plasmon lies at 1.50 eV, where that polarisation's ε₁ rises through zero and ε₂, with the free electrons' part, is 0.51.", "Up to 8 eV, the mean ε₂ of the transitions between bands has local peaks of 1.2 at 2.8 eV, 4.1 at 5.3 eV and 4.7 at 7.6 eV. For light polarised in the direction in which the crystal conducts best, the ε₂ of the transitions between bands first reaches 1 at 3.57 eV. It stays under 1 from the plasmon up to 3.57 eV, which is a clear window of 2.07 eV.", "At 633 nm, by axis, ε is 1.6 + 0.63i along c, 4.0 + 0.28i along a and 4.4 + 0.40i along b. Depending on the polarisation, the reflectance runs from 3 to 13%, a contrast of 10 points.", "Between 0.5 and 5 eV, a small sphere of it in water absorbs with its most prominent peak at 1.12 eV, where its cross-section for each volume is 57 μm² per μm³ and ε is −3.5 + 0.70i for the polarisation that absorbs most. The sphere's plasmon needs ε₁ near −3.5 and a small ε₂.", "From 0.3 eV, the lowest energy that is looked at, to 1.42 eV the crystal is hyperbolic: ε₁ is negative for one polarisation and positive for another, and in both larger in size than ε₂. The loss matters least at 0.88 eV, where ε is −8.1 + 1.4i along c and 3.8 + 0.00i perpendicular to the bc plane. Its upper end is set by the negative ε₁, and just beyond it ε is −0.42 + 0.49i along c.", "Local fields would change ε most for light polarised perpendicular to its chains. Its free electrons move almost only along one direction. Such a metal often opens a gap by a Peierls distortion, which needs a larger cell or less symmetry than the relaxation allows.", "The remaining notes are on the crystal's structure and ground state.", "The crystal's relaxation moved far from the starting structure.", "The crystal's relaxation began in space group P-1 with 12 atoms in the primitive cell, and ended within 0.03 Å of the higher symmetry of space group C2/m.", "The ground state's Fermi level lies about 0.5 eV above a gap of about 0.5 eV, with 1 electron between them for every 12 atoms, and about 0.5 eV below a gap of about 2.8 eV, with 1 hole between them for every 12 atoms.", "In our runs, under 1% of the halogen-rich crystals that began from a measured structure were metals without moments. So the real crystal may distort, split its valences or take moments, and have a gap, though HSE06 seldom opened one in such a metal's own structure."]}, "run_times": {"this_property": ["r²SCAN+rVV10 single point with independent-particle optics (12 atoms, 210 k-points, 105-point k-mesh for the optics, 137 bands, k·p interpolation between the k-points): 53 s on 16 vCPUs (Intel Xeon)."]}}